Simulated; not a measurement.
{"formula": "AgAsSeS", "space_group": "Pm", "property": "dielectric response", "method": {"name": "r²SCAN perturbation theory, at 0 K", "program": "dft", "known_error": "In our tests against measurements, in r²SCAN, electronic permittivities were typically 5% off (81 crystals)."}, "notes": ["HSE06, or a U, can also open a gap in a crystal that is really a metal, and an insulator's response then doesn't apply to it.", "The remaining notes are on the crystal's structure and ground state.", "r²SCAN puts Cu's and Ag's filled d levels too high, so such a compound's gap is typically 0.6 to 1.1 eV too narrow, and can close."], "caution": "Some of these results are doubtful; see the notes after them.", "values": {"static_permittivity": null, "electronic_permittivity": null, "ionic_permittivity": null, "refractive_index": null, "principal_refractive_indices": null, "birefringence": null, "reflectance_below_the_gap": null, "electronic_polarisability_Å3_per_formula_unit": null, "static_permittivity_tensor": null, "electronic_permittivity_tensor": null, "born_charges_e": null, "infrared_active_frequencies_cm-1": null, "permittivity_that_each_adds": null, "other_optical_frequencies_cm-1": null, "highest_polar_longitudinal_frequency_cm-1": null}, "structure": {"cell": {"a": 3.994, "b": 3.764, "c": 5.938, "beta": 94.25}, "sites": [["Ag", "1a", 0, 0, 0], ["As", "1b", 0.5032, 0.5, 0.538], ["Se", "1a", 0.0914, 0, 0.4492], ["S", "1b", 0.5257, 0.5, 0.9071]], "relaxed_in": "r²SCAN", "starting_structure": "a calculated one from the Alexandria database"}, "ground_state": {"method": "r²SCAN", "program": "dft", "energy_above_hull_meV_per_atom": 23, "magnetic_order": "none"}, "notes_on_the_results": {"notes": ["No permittivity is given. In r²SCAN the crystal has no gap, so it screens a steady field completely.", "The crystal has no gap in r²SCAN, and a separate run found one of 0.19 eV in HSE06."]}}